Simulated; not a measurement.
{"formula": "MgCdTe2", "space_group": "P3m1", "property": "refractive index and optical absorption", "method": {"name": "r²SCAN with spin–orbit coupling, by independent particles, with the shift that would give HSE06's gap without the coupling, and without excitons, local fields or phonons", "program": "dft", "known_error": "In our tests it missed 15 measured gaps of compounds of Tl, Pb or Bi by 0.4 eV on average, mostly too low, and eight refractive indices were 4% too high."}, "notes": ["Each transition is smeared by 0.1 eV, which limits how well an onset is placed.", "The onsets share the error of HSE06's gap. In our tests on 150 semiconductors to which it gave 1 to 4 eV, HSE06 missed the measured gap by 0.3 eV on average, and was up to about 1 eV too narrow in ionic ones.", "The remaining notes are on the crystal's structure and ground state.", "The gap in r²SCAN+rVV10 is typically 20 to 30% too narrow, by our tests.", "With spin–orbit coupling a gap in r²SCAN+rVV10 is usually too narrow, so it needn't be nearer the real one than the gap without."], "caution": "Some of these results are doubtful; see the notes after them.", "structure": {"cell": {"a": 4.405, "c": 7.344}, "sites": [["Mg", "1a", 0, 0, 0], ["Cd", "1b", "1/3", "2/3", 0.4666], ["Te", "1b", "1/3", "2/3", 0.841], ["Te", "1c", "2/3", "1/3", 0.2866]], "relaxed_in": "r²SCAN+rVV10", "starting_structure": "a calculated one from the Alexandria database"}, "values": {"refractive_index_at_long_wavelengths": 2.78, "electronic_permittivity": 7.72, "refractive_index_at_589_nm": 3.19, "refractive_index_at_589_nm_by_polarisation": {"across c": 3.11, "along c": 3.34}, "birefringence_at_long_wavelengths": 0.138, "birefringence_at_589_nm": 0.222, "abbe_number": null, "onset_of_direct_absorption_at_1_per_μm_eV": 1.73, "onset_above_band_gap_eV": 0.17, "onset_of_direct_absorption_at_10_per_μm_eV": 2.57, "direct_absorption_at_589_nm_per_μm": 2.7, "efficiency_of_an_ideal_solar_cell_0.5_μm_thick_by_direct_absorption_percent": 24.5}, "ground_state": {"method": "r²SCAN+rVV10", "program": "dft", "energy_above_hull_meV_per_atom": 77, "magnetic_order": "none"}, "notes_on_the_results": {"notes": ["Every transition is moved up by 0.21 eV, which without the coupling would make the least direct gap 1.89 eV, as in HSE06. The coupling narrows r²SCAN's least direct gap by 0.26 eV, to 1.42 eV, which the shift makes 1.64 eV. It narrows r²SCAN's band gap by 0.27 eV, and the same change turns the 1.83 eV in HSE06 into 1.56 eV.", "The polarisations' onsets lie close together: their spread, from where one reaches 1 per μm to where all do, is 0.01 eV.", "Up to 9 eV, the mean ε₂, smoothed, has peaks of 10 at 3.9 eV and 10 at 5.1 eV.", "Light of 589 nm lies above the direct gap, so the index there is the real part of a complex one, which we haven't tested and which can change fast with the wavelength. The mean index rises by 0.4418 from 656 to 486 nm, for an Abbe number of 5.0, which doesn't count, since the crystal absorbs at or near those wavelengths.", "Sunlight (AM1.5G) offers 27.0 mA/cm² above the band gap of 1.56 eV, of which a film 500 nm thick on a mirror, with no reflection at its front, absorbs 21.2 by direct transitions. With only the radiative loss of a perfect absorber with that gap, a film's efficiency would be 24.5%.", "Without the coupling, by the same functional and shift, absorption would reach 1 per μm at 1.95 eV, which is 0.12 eV above its band gap of 1.83 eV; at 589 nm the absorption would be 2.5 per μm and the index 3.21; a film's efficiency would be 21.8%.", "The remaining notes are on the crystal's structure and ground state.", "Another structure of this formula, one from the Materials Project in space group R3m, lies 75 meV per atom below the crystal."]}, "run_times": {"this_property": ["r²SCAN single point, 2 runs (4 atoms): 7 s (75 k-points) and 10 s (375 k-points) on 4 vCPUs (AMD EPYC).", "r²SCAN single point with band energies, 3 runs (4 atoms, 75 k-points): from 7 s (bands at 31 k-points) to 13 s (bands at 69 k-points) on 4 vCPUs (AMD EPYC), summing to 29 s.", "HSE06 single point with band energies (4 atoms, 75 k-points, bands at 6 k-points): 17 s on 16 vCPUs (AMD EPYC).", "r²SCAN+SOC single point with band energies (4 atoms, 75 k-points, with a search for the band edges over many further k-points): 10 s on 16 vCPUs (AMD EPYC).", "r²SCAN+SOC single point with independent-particle optics (4 atoms, 196 k-points, 24,500-point k-mesh for the optics, 46 empty bands): 12 min on 32 vCPUs (AMD EPYC).", "r²SCAN single point with independent-particle optics (4 atoms, 196 k-points, 24,500-point k-mesh for the optics, 23 empty bands): 3.0 min on 16 vCPUs (AMD EPYC).", "r²SCAN single point with independent-particle optics (4 atoms, 196 k-points, 23 empty bands): 2.9 min on 4 vCPUs (AMD EPYC).", "Together these used 7.4 vCPU-hours."]}}